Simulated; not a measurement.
{"film": "amorphous In–Ga–Zn oxide (In:Ga:Zn = 1:2:1)", "defect": "an oxygen vacancy", "method": "Plane-wave PAW DFT in VASP 6.6.1, with the potentials In_d, Ga_d_GW, Zn, O and H, at 450 eV, in a periodic amorphous cell of about 72 metal atoms, made self-consistent at the one k-point (¼, ¼, ¼). Each run begins with a rough one in PBEsol, which in a charged cell gives a BRMIX warning, as it starts from neutral atoms. Every run is a single point at a structure that r²SCAN relaxed in our DFT code, in a cell that a learned potential had quenched. A defect's structure is a minimum from a search about one site. It needn't be the lowest there, nor its charge the stable one. The cell has one defect for about 100 O, and a uniform background cancels any charge. Its O are matched to the perfect film's by the least movement, which also names any vacant site, and a distance from the defect is from the nearest of that site and its H. The O K edge is the absorption of X-rays by one O's 1s electron, in the dipole approximation, as the mean of three polarisations. The cell is made self-consistent, without spin, with a whole 1s electron or half of one taken from that O and from the cell, in the meta-GGA r²SCAN or LAK. With that density held, the empty levels are found at four special k-points. A line's energy is its level, plus the cost in total energy of the whole hole in the same functional, plus one constant for each method, which puts crystalline ZnO's highest peak at 537.6 eV, the median of seven published spectra, which span 1.1 eV. Lines are Gaussians, 1 eV wide at half height, and there are no vibrations or excitations of a second electron. Everything is for 528 to 548 eV. The edge is where the cross-section first reaches 0.25 Mb, the mean energy is weighted by it, and a peak is a maximum that stands out by 3% of the highest. An initial-state shift is the depth of r²SCAN's 1s level with no hole, less the mean in the perfect cell. For that, the levels of the half of the atoms that lie furthest from the defect are aligned with the perfect cell's. The O is the hydroxyl's, or at a vacancy the one within 4 Å whose level the vacancy changes most, up or down. It's compared with the O at the same site of the perfect film. A film's spectrum would be the mean over all its O. The initial-state shifts aren't corrected for the charged defect's periodic images or background. In, Ga and Zn count as bonded to O within 2.65, 2.35 and 2.5 Å, and to H within 2.45, 2.2 and 2.25, and H to O within 1.3.", "film's_making": "The film is modelled by 8 cubic, periodic and stoichiometric cells of 171 atoms, with no surface and no hydrogen of their own. A learned potential cooled each from a melt, at 10 K/ps from 1,900 to 700 K, at no pressure. r²SCAN relaxed the cells to zero pressure, though a cube keeps a shear stress of about 1 GPa, and aged them: it put a vacancy (neutral, and +2) or a proton at each O, or a hydride beside each metal atom, relaxed, undid that and relaxed again, and kept any form that was over 0.04 eV lower with no O–O or metal–metal bond. A wider search can still find lower ones. A sputtered or ALD film isn't made so, and its structure may differ.", "known_errors": "At three sites in r²SCAN with a whole hole, a 3×3×3 mesh in place of the four k-points changed the cross-section by 1% on average, and moved the edge and peaks by at most 0.1 eV, though a faint peak can come or go. No larger cell was tried, and no second code has repeated a spectrum.", "lab_check": "Six measured peaks of crystalline β-Ga₂O₃, In₂O₃ and Mg(OH)₂ were compared with our nearest ones. On the scale that we had fixed beforehand, from the highest peaks of ZnO and MgO, r²SCAN's with a whole hole were 1.0 eV off on average, or 30% of the peaks' spacing, which misses our bar of 15%. That matched different peaks of MgO, so after seeing the spectra we set the scale here on ZnO alone. On it the miss is 0.5 eV (15%) with a whole hole in either functional, which is no fresh test. Half a hole does as well on the oxides, but gives no separate first peak in the hydroxide. The heights weren't checked, and we found no measured spectrum of a film like these or of a defect.", "series": "O K edges: oxygen vacancies in amorphous In–Ga–Zn oxide (In:Ga:Zn = 1:2:1)", "cell": {"name": "cell 8, site 164, from a later search", "atoms_with_no_defect": "In18 Ga36 Zn18 O99", "side_Å": 12.93, "film's_density_g/cm³": 5.66}, "charge": "+2", "metals_about_the_vacant_site_in_the_perfect_film": "InGa2Zn", "atoms_within_4_Å_of_the_defect_or_described_below,_by_their_numbers_in_this_cell,_xyz_in_Å": "the vacant site: 0.00 0.00 0.00; O 114: -1.64 0.21 0.62; In 5: -1.21 -1.85 0.19; O 164: 0.43 1.71 -1.41; Ga 50: 1.85 1.30 -0.31; Ga 19: -0.74 1.53 1.53; O 163: 1.19 1.38 1.51; Zn 62: -0.37 0.25 -2.38; O 129: -0.60 -1.57 -1.84; O 72: 2.58 -0.33 -0.75; O 75: 0.75 -2.78 0.25; Ga 27: -3.12 0.50 -0.44; O 116: -2.36 0.84 -2.17; O 108: -0.82 -2.15 2.39; O 169: -0.88 3.15 0.71; Zn 70: 2.73 -1.94 0.39; Zn 59: 1.98 0.13 2.83; Ga 24: -0.50 3.34 -1.09; O 137: 2.32 -1.68 2.32; O 98: -3.38 -1.26 -1.03; In 2: 0.73 -3.22 -1.89; O 158: -1.26 1.52 3.26; Ga 18: 0.88 -2.92 2.33", "about_this_form": ["The film doesn't go back once this defect is undone, so its changes include a lasting rearrangement."], "O": "atom 163", "is": "the most changed O within 4 Å", "neighbours_(and_how_many_O_each_metal_has)": "Ga at 1.93 Å (4 O), Ga at 1.93 Å (4 O), Zn at 1.99 Å (4 O), Zn at 2.20 Å (4 O)", "from_the_defect_Å": 2.36, "in_the_perfect_film": "Zn at 1.95 Å (4 O), Ga at 1.95 Å (5 O), Ga at 2.02 Å (5 O), Zn at 2.03 Å (4 O)", "moved_from_there_Å": 0.28, "initial-state_shift_in_r²SCAN_eV": 1.5, "of_which_the_change_from_the_perfect_film_eV": 0.73, "absorption_in_the_perfect_film": {"cross-section_in_Mb_at_every_0.5_eV_from_528_eV": {"r²SCAN, whole hole": "0.00 0.00 0.00 0.00 0.00 0.00 0.00 0.01 0.03 0.11 0.29 0.59 1.06 1.41 1.25 1.09 1.13 1.16 1.02 0.73 0.54 0.52 0.53 0.54 0.57 0.57 0.57 0.52 0.45 0.38 0.34 0.31 0.33 0.38 0.44 0.42 0.40 0.40 0.41 0.40 0.37", "r²SCAN, half a hole": "0.00 0.00 0.00 0.00 0.00 0.00 0.00 0.02 0.07 0.15 0.25 0.47 0.85 1.09 1.16 1.22 1.25 1.40 1.38 1.04 0.79 0.70 0.66 0.68 0.72 0.74 0.72 0.67 0.61 0.51 0.43 0.39 0.41 0.46 0.48 0.47 0.48 0.49 0.48 0.45 0.45", "LAK, whole hole": "0.00 0.00 0.00 0.00 0.00 0.00 0.00 0.01 0.04 0.13 0.33 0.64 1.11 1.38 1.17 1.03 1.09 1.13 0.97 0.67 0.50 0.50 0.52 0.53 0.54 0.53 0.54 0.51 0.44 0.38 0.33 0.30 0.32 0.37 0.42 0.41 0.39 0.40 0.41 0.40 0.37"}, "peaks_in_eV_(and_Mb)": {"r²SCAN, whole hole": "534.5 (1.42), 536.4 (1.16), 540.7 (0.57), 545.1 (0.44)", "r²SCAN, half a hole": "536.7 (1.44), 540.5 (0.74)", "LAK, whole hole": "534.5 (1.38), 536.4 (1.13), 541.0 (0.54), 545.1 (0.42)"}, "edge_eV": {"r²SCAN, whole hole": 532.9, "r²SCAN, half a hole": 532.99, "LAK, whole hole": 532.82}, "mean_energy_eV": {"r²SCAN, whole hole": 538.8, "r²SCAN, half a hole": 539.15, "LAK, whole hole": 538.76}}, "absorption_with_the_defect": {"cross-section_in_Mb_at_every_0.5_eV_from_528_eV": {"r²SCAN, whole hole": "0.00 0.00 0.00 0.00 0.00 0.00 0.00 0.00 0.01 0.04 0.15 0.40 0.77 1.27 1.67 1.66 1.47 1.34 1.25 0.99 0.71 0.53 0.46 0.46 0.44 0.40 0.36 0.34 0.30 0.28 0.28 0.28 0.26 0.25 0.27 0.30 0.35 0.38 0.37 0.34 0.32", "r²SCAN, half a hole": "0.00 0.00 0.00 0.00 0.00 0.00 0.00 0.01 0.03 0.09 0.19 0.32 0.56 0.92 1.23 1.39 1.53 1.76 1.80 1.55 1.15 0.83 0.72 0.69 0.63 0.57 0.52 0.44 0.39 0.38 0.37 0.33 0.30 0.30 0.31 0.35 0.40 0.41 0.39 0.38 0.38", "LAK, whole hole": "0.00 0.00 0.00 0.00 0.00 0.00 0.00 0.00 0.01 0.05 0.18 0.45 0.84 1.32 1.64 1.59 1.41 1.28 1.17 0.90 0.63 0.49 0.45 0.45 0.43 0.39 0.35 0.33 0.29 0.27 0.28 0.28 0.26 0.24 0.26 0.30 0.35 0.37 0.35 0.33 0.32"}, "peaks_in_eV_(and_Mb)": {"r²SCAN, whole hole": "535.2 (1.71), 546.6 (0.38)", "r²SCAN, half a hole": "536.8 (1.82)", "LAK, whole hole": "535.1 (1.66), 546.5 (0.37)"}, "edge_eV": {"r²SCAN, whole hole": 533.23, "r²SCAN, half a hole": 533.25, "LAK, whole hole": 533.16}, "mean_energy_eV": {"r²SCAN, whole hole": 538.35, "r²SCAN, half a hole": 538.72, "LAK, whole hole": 538.29}}, "change_from_the_perfect_film_eV": {"edge": {"r²SCAN, whole hole": 0.33, "r²SCAN, half a hole": 0.26, "LAK, whole hole": 0.33}, "mean energy": {"r²SCAN, whole hole": -0.46, "r²SCAN, half a hole": -0.43, "LAK, whole hole": -0.47}}, "run_times": ["r²SCAN ground state, with core levels and field gradients, in VASP, 2 runs (170 to 171 atoms): 720 to 737 s each on 16 vCPUs (Intel Xeon).", "r²SCAN single point with a core hole, and its absorption at that density, in VASP, 2 runs (170 to 171 atoms): 2,849 to 3,294 s each on 16 vCPUs (Intel Xeon).", "r²SCAN single point with half a core hole, and its absorption at that density, in VASP, 2 runs (170 to 171 atoms): 2,450 to 2,669 s each on 16 vCPUs (AMD EPYC, Intel Xeon).", "LAK single point with a core hole, and its absorption at that density, in VASP, 2 runs (170 to 171 atoms): 2,575 to 2,745 s each on 16 vCPUs (AMD EPYC).", "LAK ground state, with core levels and field gradients, in VASP, 2 runs (170 to 171 atoms): 921 to 942 s each on 16 vCPUs (AMD EPYC)."]}